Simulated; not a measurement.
{"property": "XPS core-level shifts at a defect", "host": "α-Al₂O₃", "formula": "Al2O3", "space_group": "R-3c", "defect": "Ca on a site of Al next to Ge on a site of Al", "symbol": "Ca_Al–Ge_Al(0)", "charge": 0, "series": ["Core-level shifts of Ca in α-Al₂O₃", "Core-level shifts of Ge in α-Al₂O₃", "Core-level shifts of the host's atoms around a guest on a site of Al next to Ge on a site of Al in α-Al₂O₃"], "method": "Every value is calculated by DFT, and not measured, in the plane-wave PAW program VASP 6.6.1. The cell has 190 sites, on a lattice from r²SCAN in our DFT code, with one mean-value k-point, a cutoff of 410 eV, a finer grid for the density than usual and the PAW files Al_GW, Ca_sv, Ge_d_GW and O. The start is the lowest state of this charge in an earlier search of many sites, shapes and spins, in r²SCAN and HSE06. Its relaxation is in the meta-GGA r²SCAN, as a closed shell. That state's bonds, charges and core levels are used to choose at most three atoms, within 5.5 Å of the defect. On that structure, r²SCAN, the screened hybrid HSE06 and the GGA PBEsol give each one's binding energy as the difference of two total energies (ΔSCF), without and with a whole core hole. Its electron leaves the cell, the valence electrons relax, and the atoms and the other core electrons are held. The hole has no spin, and there is no spin–orbit coupling. Such an energy holds a constant of the PAW file, so only its shift is given, from a reference in the same supercell. Our own code aligns each cell with the perfect one by its far atoms' core levels, and takes out the potential of a charged defect's images, as Kumagai and Oba's point charges (Phys. Rev. B 89, 195205) in the crystal's calculated static permittivity. Bader charges are from critic2, with the smooth valence density summed in the whole density's basins, so they can differ from all-electron ones. The warm-ups start from neutral atoms' density, which in a charged cell draws a harmless warning from VASP's mixer (BRMIX).", "definitions": "A positive shift is to a higher binding energy. It's that between two peaks of one sample, with one Fermi level, in the limit of few defects. A defect that moves the Fermi level also moves all the peaks together, which isn't counted. A charged defect's own potential is counted, with no screening by free carriers or by a nearby defect of the other sign. The initial-state part is from the Kohn–Sham core level in the ground state, and the screening part is the rest, which is negative where the electrons screen the hole better than at the reference. The final state is the one that an SCF with a closed shell reached, and there are no satellites, widths or intensities. Few atoms lie beside a dilute defect, so a shift doesn't show that its peak could be seen. A small v is a vacancy.", "lab_check": "This method missed its lab check, whose mark was a mean miss of 25%. On 36 shifts of a host's atom with one or two known bonds changed, r²SCAN's mean miss was 0.63 eV, or 56% of the measured shifts' mean size (59% in HSE06 and 52% in PBEsol). Of the 34 that were measured at 0.3 eV or more, it gave 33 the right sign and 1 almost no shift, but it gave the smaller shift of Si–H in silicon the wrong sign. All are lines of O, C, Si, Ge or As, so no metal's line was checked, and none was measured at a lone defect in a bulk crystal. They are of the same bond at a surface, at an interface or in a film, where its strain, screening and charge differ. Our shift was too large in 13 of the 14 where our defect was charged (mostly O–H), and too small in 15 of the 22 where it was neutral. On 6 shifts between two forms of a guest, mostly in heavily doped or implanted samples, r²SCAN's mean miss was 2.55 eV (89%), with every sign right. Most of that miss is from two shifts in SiO₂ between forms of opposite charge, which it made about 2.5 times too large.", "known_error": "In our tests in r²SCAN, a cell about twice as large moved 35 shifts at 16 charged defects by a mean 0.02 eV (1.5% of their mean size) and at most 0.08, and 12 shifts at 6 neutral ones by a mean 0.04 eV (6%) and at most 0.15, at a deep defect in silicon. A cutoff of 600 eV with harder PAW files for the light elements moved 20 shifts by a mean 0.01 eV (0.7%). Like atoms' core levels in the perfect cells differ by up to 0.04 eV, and mostly by under 0.01, so a shift of under 0.1 eV means little. Searching 61 defects again, with three times the random moves, found a lower state at 7 of their 183 stable charges (4%).", "lines": [{"line": "Ca 2p", "atom": "Ca1", "which": "the defect's own Ca", "neighbours_in_r²SCAN": "6 O at 2.07 to 2.33 Å", "Bader_charge_in_r²SCAN_e": 1.5, "against": "the line of Ca_Al(-1) in the same crystal", "shift_eV": {"r²SCAN": 0.58, "HSE06": 0.59, "PBEsol": 0.55}, "agreement_between_methods": "The three methods agree on the sign. They span 0.04 eV, or 7% of their mean size.", "parts_in_r²SCAN_eV": {"initial_state": 0.6, "screening": -0.02}, "alignment_and_images_included_in_r²SCAN_eV": 0.33, "reference_sites_in_r²SCAN": [{"neighbours": "6 O at 2.08 to 2.29 Å", "Bader_charge_e": 1.5}]}, {"line": "Ge 2p", "atom": "Ge2", "which": "the defect's own Ge", "neighbours_in_r²SCAN": "6 O at 1.89 to 1.92 Å", "Bader_charge_in_r²SCAN_e": 2.52, "against": "the line of Ge_Al(+1) in the same crystal", "shift_eV": {"r²SCAN": -0.64, "HSE06": -0.64, "PBEsol": -0.62}, "agreement_between_methods": "The three methods agree on the sign. They span 0.02 eV, or 3% of their mean size.", "parts_in_r²SCAN_eV": {"initial_state": -0.64, "screening": 0.0}, "alignment_and_images_included_in_r²SCAN_eV": -0.34, "reference_sites_in_r²SCAN": [{"neighbours": "6 O at 1.85 to 1.96 Å", "Bader_charge_e": 2.52}]}, {"line": "O 1s", "atom": "O6", "which": "the O whose bonds the defect changes most, or one of several such, which is on or near a site of its own, 1.9 Å from the nearest part of the defect", "neighbours_in_r²SCAN": "2 Al at 1.84 to 1.89 Å, 1 Ge at 1.92 Å and 1 Ca at 2.33 Å", "Bader_charge_in_r²SCAN_e": -1.53, "against": "the line of O in the perfect crystal", "shift_eV": {"r²SCAN": -0.16, "HSE06": -0.13, "PBEsol": -0.16}, "agreement_between_methods": "The three methods agree on the sign. They span 0.03 eV, or 20% of their mean size.", "parts_in_r²SCAN_eV": {"initial_state": 0.12, "screening": -0.28}, "alignment_and_images_included_in_r²SCAN_eV": 0.0, "reference_sites_in_r²SCAN": [{"neighbours": "4 Al at 1.86 to 1.97 Å", "Bader_charge_e": -1.68}]}], "structure_in_r²SCAN": {"shape": "One Ca lies 0.35 Å from a 6-fold site of Al, with 6 O at 2.07 to 2.33 Å. One Ge lies on a 6-fold site of Al, with 6 O at 1.89 to 1.92 Å. Those two atoms are 2.91 Å apart.", "largest_force_eV_per_Å": 0.02, "nearest_and_most_shifted_atoms": {"columns": "atom, x, y and z (Å from the defect's middle), Bader charge (e), and initial-state shift (eV; Al 2p, Ca 2p, Ge 2p and O 1s) from its own site in the perfect crystal, or for one of the defect's own atoms from its reference", "rows": ["Ca1 0.000 0.000 1.455 +1.50 +0.60", "Ge2 0.001 0.001 -1.455 +2.52 -0.64", "O3 1.644 0.104 -2.384 -1.55 +0.61", "O4 -0.913 1.372 -2.384 -1.55 +0.61", "O5 -0.732 -1.476 -2.384 -1.55 +0.61", "O6 0.749 1.341 -0.303 -1.53 +0.12", "O7 0.787 -1.319 -0.304 -1.53 +0.12", "O8 -1.535 -0.022 -0.304 -1.53 +0.11", "O9 -1.105 -1.662 1.992 -1.63 -0.84", "O10 -0.887 1.788 1.992 -1.63 -0.84", "O11 1.991 -0.126 1.992 -1.63 -0.84", "Al12 2.419 1.400 -1.065 +2.52 +0.01", "Al13 -2.422 1.395 -1.065 +2.52 +0.01", "Al14 0.002 -2.795 -1.065 +2.52 +0.01", "Al15 -2.402 -1.416 0.627 +2.52 -0.04", "Al16 2.427 -1.372 0.627 +2.52 -0.04", "O17 3.935 -1.441 1.931 -1.68 -0.34", "O18 -3.216 -2.687 1.931 -1.68 -0.34"]}, "references": {"Ca_Al(-1)": "One Ca lies on a 6-fold site of Al, with 6 O at 2.08 to 2.29 Å.", "Ge_Al(+1)": "One Ge lies on a 6-fold site of Al, with 6 O at 1.85 to 1.96 Å."}, "primitive_cell_Å": ["-4.7596 0.0000 0.0000", "2.3798 -4.1219 0.0000", "-2.3798 1.3740 4.3321"], "supercell_matrix": [[-2, -3, -1], [0, 2, -1], [3, 0, -1]], "nearest_image_Å": 12.7}, "run_times": ["r²SCAN relaxation in VASP, with core levels and a triplet's single point, 3 runs (190 atoms): 849 to 1,102 s each on 16 vCPUs (AMD EPYC, Intel Xeon).", "r²SCAN relaxation of the perfect cell in VASP, with core levels (190 atoms): 185 s on 16 vCPUs (Intel Xeon).", "r²SCAN single point in VASP, and its Bader charges in critic2, 4 runs (190 atoms): 250 to 443 s each on 16 vCPUs (AMD EPYC, Intel Xeon).", "r²SCAN single points without a core hole and with each, in VASP, from a semilocal warm-up, 4 runs (190 atoms): 386 to 1,135 s each on 16 vCPUs (AMD EPYC, Intel Xeon).", "HSE06 single point without a core hole, in VASP, from a semilocal warm-up, 4 runs (190 atoms): 817 to 1,504 s each on 16 vCPUs (AMD EPYC).", "HSE06 single point with a core hole, in VASP, from a semilocal warm-up, 6 runs (190 atoms): 1,072 to 1,622 s each on 16 vCPUs (AMD EPYC, Intel Xeon).", "PBEsol single points without a core hole and with each, in VASP, from a semilocal warm-up, 4 runs (190 atoms): 163 to 413 s each on 16 vCPUs (AMD EPYC, Intel Xeon).", "PBEsol single point without a core hole, in VASP, from a semilocal warm-up (190 atoms): 137 s on 16 vCPUs (AMD EPYC)."]}